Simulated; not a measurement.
{"property": "adsorption energy", "adsorbate": "HBr", "adsorbate_name": "hydrogen bromide", "adsorbate_formula": "HBr", "surface": "bare Mo(110)", "series": ["Adsorption of the hydrides of Ge, As, Se and Br on bare Mo(110), changing the element", "Adsorption of the hydrogen halides on bare Mo(110), changing the halogen", "Adsorption of HBr on the close-packed faces of bare metals, changing the metal", "Adsorption of HBr on the metals, nitrides and oxides that meet in selective deposition, changing the surface"], "definition": "The energy of the slab with one adsorbate, less those of the relaxed clean slab and the free adsorbate, so that a negative one means binding. It has no zero-point, thermal or spin–orbit term.", "method": "Plane-wave PAW DFT, with a dipole correction and Gaussian smearing of 0.2 eV, extrapolated to none. r²SCAN+rVV10 relaxed the slabs at a cutoff of 570 eV with a Γ-centred 3×3 mesh. rev-vdW-DF2, vdW-DF2 and RPBE each relaxed the lowest structure and its references again, with no search of its own (so a looser form may be lower in it) and with the slab scaled to its own lattice, at 510 eV (570 for vdW-DF2). The free adsorbate is in a box, at Γ with 0.01 eV of smearing. The DFT code's cutoffs are the middle of a smooth edge, and its single points have its search for lower electronic states. The slab's runs have no spin.", "slab": "The slab was cut from the bulk crystal, with 4 atomic layers. The lowest 2 are held at the bulk's places. Its cell has 64 Mo, and one adsorbate on one side, which is 0.89 per nm².", "search": "The learned potential PET-MAD with D3 and another learned potential proposed poses from 208 starts and 36 further moves. DFT took a few steps in 12 trials, and went on to relax 6. The search was for the whole molecule, and didn't look for its reactions, whose products may lie much lower. Starts were put in contact, so a barrier may lie between the gas and a structure here.", "known_errors": "Against 16 measured energies of NH₃ and small organic molecules on Cu, Ag, Au and Pt, r²SCAN+rVV10 failed our check. It missed them by 0.22 eV on average (31% of their mean), always binding too strongly, and changes between like cases by 0.22 eV (42%). The other methods' errors in the energies were 11% in rev-vdW-DF2, 34% in vdW-DF2 and 55% in RPBE (4 cases). None of those adsorbates had Br. Against the RPA on its own structures, on Cu, Ru, Mo and TiN, r²SCAN+rVV10 bound molecules more strongly by 0.42 eV on average (44%, in 38 cases), and atoms and radicals by 0.45 eV (12%, in 17). rev-vdW-DF2 did so by 21% and 13%. In 70 random cases, two searches that were at least as thorough as this one differed by over 0.05 eV in five (by up to 1.2 eV, or about 50%), and in a sixth only one of them found a minimum with the molecule whole. So a lower structure is missed in a few per cent or more. In 25 cases, 1.3 to 2 times the area moved the energy by 0.02 eV on average (1%), and 0.19 at most. On ten metallic faces two more held layers moved CO's and O's energies by 0.06 eV on average (2%), and by 0.13 at most.", "adsorption_energy_eV": {"r²SCAN+rVV10": -0.59, "rev-vdW-DF2": -0.52, "vdW-DF2": -0.26, "RPBE": 0.0}, "agreement": "The functionals disagree on the sign, which is negative only in r²SCAN+rVV10, rev-vdW-DF2 and vdW-DF2. They span 0.59 eV, or 100% of r²SCAN+rVV10's value.", "lower_product_from_another_start": {"about": "So in r²SCAN+rVV10 the whole adsorbate is at best metastable. The barrier to this wasn't calculated and may be high, and other products may lie lower.", "binding": "It is split into Br (bonded to the surface's Mo) and H (bonded to the surface's Mo). Within the adsorbate 1 Br–H bond opened.", "energy_from_the_same_zero_eV": {"r²SCAN+rVV10": -3.37, "rev-vdW-DF2": -3.08, "vdW-DF2": -2.61, "RPBE": -2.49}}, "in_r²SCAN+rVV10": {"geometry": {"about": "A bond here is a distance within 0.4 Å of the sum of two covalent radii, or 0.3 Å with H.", "binding": "Its Br is bonded to 2 Mo of the surface.", "bonds_to_the_surface": {"adsorbate Br to surface Mo": {"ang": [2.73, 2.77], "bond_index_ICOBI": [0.25, 0.23]}}, "height_of_its_lowest_Br_over_the_outermost_Mo_ang": 2.41, "its_most_changed_bonds_free_and_adsorbed_ang": {"Br–H": [[1.418, 1.48]]}, "largest_move_in_the_slab_but_for_H_ang": {"Mo": 0.06}, "shortest_distance_to_its_periodic_images_ang": 9.63}, "parts_of_the_energy_eV": {"straining_the_slab": 0.06, "straining_the_adsorbate": 0.04, "joining_the_two_in_those_shapes": -0.69}, "rVV10's_term_within_the_whole_eV": -0.24, "bader_charges_e": {"net_on_the_adsorbate's_atoms": -0.09, "at_its_closest_bonds_before_and_after": {"adsorbate Br": [-0.13, -0.19], "surface Mo": [-0.07, 0.04]}}, "dipole_of_the_free_adsorbate_debye": 0.83, "work_function_clean_and_covered_eV": [4.74, 4.24], "d_band_centre_of_the_clean_site_from_the_fermi_level_eV": {"Mo": -0.22}, "vibrations": {"about": "Harmonic and unscaled. The slab is fixed but for atoms bonded to the adsorbate (unless 6.5 or more times as heavy as their partner), so some modes are partly the slab's. The zero-point change is with all of it fixed. The adsorbed list has only modes with over 12% of their kinetic energy on the adsorbate. Modes against the surface are rough, and those under 100 cm⁻¹ aren't listed.", "free_per_cm": [2640], "adsorbed_per_cm": [2006, 431, 350], "change_of_zero_point_energy_on_adsorption_eV": 0.02}, "other_relaxed_structures": [{"binding": "Its Br is bonded to 1 Mo of the surface.", "closest_bonds": ["adsorbate Br to surface Mo, 2.74 Å"], "energy_from_the_same_zero_eV": -0.53}], "structure": {"about": "In Å, from the slab's nearest atom, with z along the outward normal.", "cell_ang": [[10.891, 0.0, 0.0], [-3.63, 10.268, 0.0], [0.0, 0.0, 24.0]], "adsorbate": ["Br 0.34 -1.32 2.37", "H 1.62 -0.92 2.98"], "nearest_atoms_of_the_slab": ["Mo 0.00 0.00 0.00", "Mo 0.99 -2.59 0.00", "Mo 2.79 0.00 -0.08", "Mo -1.81 -2.60 -0.08", "Mo 3.69 -2.58 -0.04", "Mo -2.70 -0.02 -0.04", "Mo 1.85 2.56 -0.04", "Mo -0.87 -5.16 -0.04", "Mo -0.87 -1.30 -2.17", "Mo -0.87 2.55 -0.04"]}}, "as_the_other_functionals_relaxed_it": {"rev-vdW-DF2": {"lattice_longer_by_percent": 0.1, "bond_from_its_Br_to_Mo_ang": 2.73}, "vdW-DF2": {"lattice_longer_by_percent": 2.7, "binding": "Its Br is bonded to 1 Mo of the surface.", "bond_from_its_Br_to_Mo_ang": 3.01}, "RPBE": {"lattice_longer_by_percent": 1.0, "bond_from_its_Br_to_Mo_ang": 2.84}}, "orbital_levels_from_the_vacuum_eV": {"about": "An empty level within 1.2 eV of the vacuum is left out.", "r²SCAN+rVV10": {"free_adsorbate": {"highest_filled": -7.74}}}, "runs_below": "They are those on the slab with its adsorbate, and any that ran out of memory. The references' had like inputs, and are left out with their warnings. The first steps were stopped after six on purpose, which the DFT code can call a failure.", "run_times": ["relaxations with a learned potential, and not DFT, 2 runs (66 atoms): 1 to 17 s each on one shared H100.", "anneals by molecular dynamics, and relaxations with a learned potential, and not DFT (66 atoms): 27 s on one shared H100.", "search for poses with the learned potential PET-MAD-S 1.6.0 and D3 (66 atoms): 238 s on 16 vCPUs (Intel Xeon).", "r²SCAN+rVV10 first steps from several poses in the DFT code, 4 runs (66 atoms): 390 to 890 s each on 8 vCPUs (AMD EPYC).", "r²SCAN+rVV10 relaxation, 3 runs (66 atoms): 191 to 359 s each on 8 vCPUs (AMD EPYC).", "r²SCAN+rVV10 forces at displaced structures, for vibrations, in the DFT code (66 atoms): 1,878 s on 8 vCPUs (AMD EPYC).", "r²SCAN+rVV10 single point, 3 runs (66 atoms): 218 to 491 s each on 8 vCPUs (AMD EPYC).", "rev-vdW-DF2 relaxation, 2 runs (66 atoms): 121 to 134 s each on 8 vCPUs (AMD EPYC).", "rev-vdW-DF2 single point, 2 runs (66 atoms): 74 to 76 s each on 8 vCPUs (AMD EPYC).", "vdW-DF2 relaxation, 2 runs (66 atoms): 175 to 474 s each on 8 vCPUs (AMD EPYC).", "vdW-DF2 single point, 2 runs (66 atoms): 80 to 105 s each on 8 vCPUs (AMD EPYC).", "RPBE relaxation, 2 runs (66 atoms): 102 to 174 s each on 8 vCPUs (AMD EPYC).", "RPBE single point, 2 runs (66 atoms): 55 to 66 s each on 8 vCPUs (AMD EPYC)."]}